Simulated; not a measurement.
{"material": "amorphous Zr₇₁Ta₂₉ oxide", "nominal_atomic_percent": {"O": 68.2, "Ta": 9.22, "Zr": 22.58}, "how_its_cells_were_made": "The learned potential PET-MAD-S 1.6 cooled 6 melts of about 101 atoms (starting temperature 4200 to 4500 K) at 92 to 98 K/ps, with its pressure corrected to DFT's, to 45% of their starting temperature, and then to 300 K in a few ps. VASP, in r²SCAN+rVV10 without spin, then relaxed each glass's atoms and volume at 0 K. Springs kept the hot anions from pairing. So fast a quench leaves more disorder than a real glass has, and the composition may really crystallise or unmix.", "cell": "Number 5 of 6. One cell's values scatter about the glass's.", "atoms_in_the_cell": {"O": 66, "Ta": 8, "Zr": 23}, "structure": {"method": "A learned potential's quench, last relaxed in r²SCAN+rVV10 by our DFT code.", "cubic_cell_side_angstrom": 10.602, "positions_angstrom": {"O": [[5.98, 7.71, 8.56], [0.22, 7.35, 10.11], [4.37, 1.95, 9.55], [6.89, 2.98, 4.68], [1.61, 8.72, 1.13], [9.48, 2.33, 4.27], [9.24, 8.44, 1.53], [4.84, 1.58, 4.03], [9.04, 9.31, 4.22], [5.51, 10.49, 8.58], [10.33, 0.62, 2.54], [2.89, 0.4, 2.35], [10.06, 0.47, 6.35], [8.68, 7.12, 8.68], [0.05, 7.16, 3.58], [9.68, 5.61, 1.11], [1.59, 0.08, 8.56], [1.7, 5.57, 1.19], [0.06, 8.81, 8.29], [3.46, 7.1, 2.77], [6.83, 0.31, 6.07], [4.71, 5.04, 3.95], [4.54, 5.75, 8.95], [2.56, 2.79, 2.76], [9.02, 5.69, 6.57], [5.56, 6.2, 6.22], [1.4, 2.45, 5.13], [3.31, 10.53, 10.57], [4.53, 3.8, 6.79], [1.93, 4.26, 9.16], [7.32, 7.07, 0.42], [2.64, 2.38, 7.68], [1.18, 5.16, 6.57], [7.29, 1.91, 9.14], [1.91, 4.98, 3.74], [5.16, 5.68, 1.04], [1.29, 10.33, 4.5], [7.03, 3.85, 2.06], [7.52, 5.41, 4.66], [7.19, 4.09, 6.89], [3.6, 3.66, 0.56], [10.6, 7.53, 6.04], [5.46, 8.55, 1.33], [7.71, 7.89, 6.37], [3.63, 7.86, 10.45], [0.01, 3.23, 1.94], [5.19, 1.55, 1.33], [7.85, 1.26, 1.3], [8.46, 10.0, 8.39], [7.29, 4.88, 9.34], [3.82, 0.48, 6.0], [9.09, 3.36, 0.02], [5.28, 8.8, 5.97], [6.74, 10.57, 3.37], [1.38, 2.14, 0.26], [10.28, 1.99, 8.77], [2.04, 7.02, 8.28], [10.21, 4.72, 8.81], [10.11, 10.39, 10.29], [3.2, 7.15, 5.59], [4.37, 9.29, 3.7], [3.41, 9.08, 8.09], [10.09, 4.8, 4.39], [6.86, 7.66, 3.6], [9.55, 3.13, 6.76], [7.31, 9.67, 0.12]], "Ta": [[0.7, 3.47, 3.64], [3.12, 1.71, 0.89], [5.44, 10.5, 4.9], [10.28, 0.13, 8.17], [8.61, 3.87, 5.28], [5.66, 4.37, 5.47], [5.39, 7.11, 10.49], [10.11, 0.22, 4.39]], "Zr": [[8.8, 7.17, 4.89], [3.55, 0.55, 8.14], [0.34, 7.21, 1.62], [4.89, 7.34, 4.31], [8.97, 8.59, 10.03], [7.82, 5.03, 0.73], [2.77, 1.16, 4.29], [8.49, 3.33, 8.58], [0.93, 3.4, 7.49], [3.44, 5.0, 2.15], [0.5, 4.28, 0.1], [6.8, 9.42, 7.42], [3.5, 9.08, 1.74], [6.25, 0.78, 10.29], [10.59, 6.64, 7.92], [7.27, 6.15, 7.59], [3.94, 7.28, 7.53], [7.39, 9.0, 2.17], [3.83, 3.81, 8.9], [1.84, 8.74, 9.55], [1.39, 6.49, 5.02], [9.84, 1.45, 0.82], [6.58, 2.04, 2.73]]}}, "density": {"method": "The volume that VASP's r²SCAN+rVV10 gave after the learned potential's quench.", "known_error": "It was 4% from the measured density (root mean square) in 45 oxide glasses and dense films.", "g_per_cm3": 6.41}, "thermal_conductivity": {"method": "Calculated by the harmonic theory of Allen and Feldman, in r²SCAN+rVV10 without spin, by our plane-wave PAW DFT code. That relaxed the cell's atoms again at its volume, to 0.003 eV/Å, and found its force constants by perturbation theory, at 500 eV and Γ. They were interpolated to 4×4×4 wavevectors, with the long-ranged forces of the Born charges. A mode's diffusivity sums its couplings to the others by the heat flux, and we gave that sum's delta function a Gaussian's standard deviation of 1.2 meV, which is four spacings of the lower half of the modes. The modes have Bose–Einstein statistics, and the structure is frozen at every temperature. Anharmonicity, the long free paths of sound waves, any electrons' heat and a film's interfaces are left out.", "known_error": "It usually reads low, and it failed its check on films. For about 55 bulk oxide glasses at room temperature, it gave a median 0.8 of the measured value, and 0.65 to 1.1 for eight in ten. About a quarter of those were measured as diffusivities, which we multiplied by our own heat capacities. For 19 oxide and nitride films the median was 0.8 too, but that range was 0.5 to 1.6, and it predicted the changes between one laboratory's films no better than assuming none. In–Zn and In–Ga–Zn oxides read 0.45 to 0.75, and no oxide of Hf or Zr could be checked. Other temperatures are nearly unchecked, and the cold values can be much lower still, as Si₃N₄'s was at 100 K.", "at_300_k_w_per_m_k": 0.972, "along_x_y_and_z_at_300_k_w_per_m_k": [0.99, 0.92, 1.01], "by_temperature_w_per_m_k": {"100 K": 0.449, "150 K": 0.648, "200 K": 0.793, "250 K": 0.898, "300 K": 0.972, "400 K": 1.07, "500 K": 1.12, "600 K": 1.15}}, "dielectric_response": {"method": "Perturbation theory in r²SCAN+rVV10 by our DFT code, on a shifted 2×2×2 mesh, with the ions' part from the harmonic modes at Γ. One soft mode can dominate that part in a cell.", "known_error": "These weren't themselves checked against measurements. In 356 oxide cells both constants were a median 2% above those of a method in VASP, whose static constant erred by about 25% against measured oxides. That one was 1.6 to 1.8 times too high for five of nine films with much La or Zr, and only 0.4 to 0.6 of the four highest measured constants, those of Nb₂O₅, SrTa₂O₆, LaLuO₃ and a bismuth borate.", "electronic_dielectric_constant": 4.8, "static_dielectric_constant": 22.7, "mean_born_charges_e": {"O": -2.57, "Ta": 5.9, "Zr": 5.34}}, "run_times": ["r²SCAN+rVV10 relaxation, perturbation theory with a field and Allen–Feldman sums in our DFT code (97 atoms): 660 s on 16 vCPUs (AMD EPYC)."]}